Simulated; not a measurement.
{"formula": "Mg2InSbN4", "space_group": "Pmn2_1", "property": "point defect", "of": {"defect": "Si on Sb's site"}, "method": {"name": "HSE06 supercell at one k-point, with the atoms held where r²SCAN left them after a search in PBEsol, and corrected for its size", "program": "VASP 6.6.1, with our DFT code for the band gap and the permittivities, and pydefect 0.10.1 for the correction", "known_error": "Only two deep acceptors' levels were checked, which were 0.06 and 0.13 eV deeper than measured; it binds localised holes less deeply than our study in r²SCAN, by up to 2 eV in the widest gaps."}, "notes": ["Charges from +3 to −1 were calculated, in a supercell of 64 atoms whose images lie 10.6 Å apart. There, at one mean-value k-point, away from Γ, VASP relaxed 15 defect structures with PBEsol, and then, with r²SCAN, the best at each charge that the defect held. A relaxation stops, often at its first step in the second functional, once it is predicted to gain under 4 meV more in the first or 8 meV in the second, and that gain is counted. One that runs out of steps may have up to 50 meV left. The size correction (after Kumagai and Oba) uses a static permittivity of 8.4 to 10.4 by axis.", "VASP then ran HSE06 on six of the defect's structures and on the perfect cell, with the atoms held. Those are the states that were stable in r²SCAN or might become so, and the hybrid hasn't tested any other charge. The valence-band top is the perfect cell's highest level, moved by r²SCAN's step from its k-point to the true top, and the gap of 2.2 eV is HSE06's by our DFT code. These values leave out spin–orbit coupling, which hardly changes the ground state's gap.", "Only the nearest neighbours are listed, so longer bonds may be left out.", "The remaining notes are on the crystal's structure and ground state.", "The gap in r²SCAN is typically 20 to 30% too narrow, by our tests."], "caution": "Some of these results are doubtful; see the notes after them.", "values": {"host_band_gap_eV": 2.24, "stable_charges": null, "transition_levels": [{"charges": "+2/0", "above_valence_band_eV": null, "below_conduction_band_eV": null}, {"charges": "0/-1", "above_valence_band_eV": 0.82, "below_conduction_band_eV": 1.43}]}, "structure": {"cell": {"a": 6.831, "b": 5.943, "c": 5.486}, "sites": [["Mg", "4b", 0.2492, 0.167, 0], ["In", "2a", 0, 0.3351, 0.4989], ["Sb", "2a", 0, 0.6701, 0.9952], ["N", "2a", 0, 0.349, 0.1022], ["N", "2a", 0, 0.6779, 0.632], ["N", "4b", 0.2355, 0.8337, 0.1177]], "relaxed_in": "r²SCAN", "starting_structure": "a calculated one from the Alexandria database"}, "ground_state": {"method": "r²SCAN", "program": "our DFT code", "energy_above_hull_meV_per_atom": 7, "magnetic_order": "none"}, "notes_on_the_results": {"notes": ["The study in r²SCAN has these doubts. The closed shell at a charge of +1 came out unstable beside a stable open one, from whose structure it wasn't started. So a lower form or spin of it may have been missed, and its energy and levels aren't settled. The hybrid ran only on its structures, so a level beside a charge of +1 isn't settled here either.", "As the Fermi level rises through the gap, the defect's charge seems to go from +2 to 0, then −1. (+2/0) isn't settled, and came out 0.37 eV above the valence-band top and 1.88 eV below the conduction-band bottom. It takes more than one electron at once (negative U), and there the charge +1 lies 0.18 eV higher. (0/−1) lies 0.82 eV above the valence-band top and 1.43 eV below the conduction-band bottom.", "Counting from the valence-band top, the study from r²SCAN's energies, in the same gap, has (+2/0) unsettled at 0.14 eV; (0/−1) at 1.05 eV. That study's energy at a charge of 0 isn't plain r²SCAN's, whose self-interaction tends to spread a carrier. The trapped hole's energy is taken from its orbital, as calculated in the same structure without that carrier. Not all of that study's levels are settled.", "At a charge of −1, it has 4 N at 1.79 Å, where Sb had 4 N at 2.00 Å. At a charge of 0, with one unpaired electron and 52% of the atoms' spin on one N, it has 4 N at 1.76 to 1.79 Å, where Sb had 4 N at 2.00 Å. At a charge of +2, with one unpaired electron and 84% of the atoms' spin on two N, it has 4 N at 1.69 to 1.80 Å, where Sb had 4 N at 2.00 Å, and lies 0.4 Å off the site, and 2 N atoms have moved 0.8 to 1.0 Å off their sites, and two N have formed a bond of 1.48 Å.", "At a charge of +3, HSE06 leaves a force of 2.1 eV/Å, net of any in the perfect cell, on an atom of a localised state that misses being stable by 0.06 eV, so that state might gain up to some tenths of an eV by relaxing. With self-interaction taken out, the study in r²SCAN traps a hole 1.05 eV from the valence-band top, at a charge of 0. Methods can differ by half an eV or more on such a carrier, even on one structure."]}, "run_times": {"this_property": ["Our DFT code, r²SCAN single point (16 atoms, 48 k-points): 11 s on 4 vCPUs (AMD EPYC).", "Our DFT code, HSE06 single point (16 atoms, 54 k-points): 61 s on 16 vCPUs (AMD EPYC).", "Our DFT code, r²SCAN single point with band energies (16 atoms, 108 k-points, bands at 4 k-points): 18 s on 4 vCPUs (AMD EPYC).", "Our DFT code, r²SCAN DFPT Γ-point phonons, permittivity and Born charges with their ground state (16 atoms, 72 k-points, 336-point k-mesh for the density and further k-points of its own for the field's response): 2.9 min on 16 vCPUs (AMD EPYC).", "pydefect, finite-size charge corrections, 24 runs: 2 to 3 s each on 4 vCPUs (AMD EPYC), summing to 58 s.", "Its runs, timed or not, include those on the perfect crystal, and the semilocal search for the defect's structures."]}}